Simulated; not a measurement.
{"formula": "La4AuSeS2", "space_group": "P2/m", "property": "Bader charges", "method": {"name": "r²SCAN+rVV10, with Bader's analysis of the density", "program": "our DFT code", "known_error": "In our tests on over 100 crystals, our DFT code's and VASP's mean charges of an element differed by 0.01 e in the median, and by about 0.3 e at most, in perchlorates, where our DFT code's match a calculation with all the electrons."}, "notes": ["A Bader charge is not an oxidation state: in a salt it's usually smaller, and in an alloy it also counts how the atoms share the space.", "Our own script averages the atoms' charges, and gives any maximum of the density on a bond between two like atoms of a non-metal or metalloid to those atoms.", "Electrons between the atoms, as in an electride, count as an atom's unless the density has a maximum there.", "The values leave out spin–orbit coupling."], "values": {"mean_charges_e": {"La": 1.57, "Au": -1.71, "Se": -1.48, "S": -1.55}, "mean_basin_volumes_Å3": {"La": 23.0, "Au": 35.9, "Se": 32.4, "S": 28.4}}, "structure": {"cell": {"a": 7.398, "b": 4.208, "c": 7.389, "beta": 109.37}, "sites": [["La", "2m", 0.2478, 0, 0.7351], ["La", "2n", 0.2541, 0.5, 0.2608], ["Au", "1a", 0, 0, 0], ["Se", "1e", 0.5, 0.5, 0], ["S", "1f", 0, 0.5, 0.5], ["S", "1g", 0.5, 0, 0.5]], "relaxed_in": "r²SCAN+rVV10", "starting_structure": "a calculated one from the Alexandria database"}, "ground_state": {"method": "r²SCAN+rVV10", "program": "our DFT code", "energy_above_hull_meV_per_atom": 52, "magnetic_order": "none"}, "run_times": {"this_property": ["Our DFT code, r²SCAN+rVV10 single point with Bader charges (8 atoms, 384 k-points): 18 s on 16 vCPUs (AMD EPYC)."]}}